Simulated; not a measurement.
{"formula": "Bi6SiTe10", "space_group": "R-3m", "property": "large polarons", "method": {"name": "r²SCAN+rVV10, by Fröhlich's model and Feynman's solution of it, from the band masses, the Born charges and the vibrations at Γ, with the response to a field in r²SCAN", "program": "dft", "known_error": "In our tests on six simple semiconductors and halides, the electrons' coupling lay within 20% of the value that follows from measurements in five (listed by Devreese, arXiv:cond-mat/0004497) and was half of it in CuCl (whose measured phonon we took from memory), and holes, edges of d or f bands and compounds of Pb, Bi or Po weren't tested."}, "notes": ["The values leave out spin–orbit coupling.", "The remaining notes are on the crystal's structure and ground state.", "Without spin–orbit coupling, the gap in r²SCAN+rVV10 of a compound of Pb, Bi or Po can be far wider than the real one, as it is in PbTe and Bi₂Te₃.", "With spin–orbit coupling a gap in r²SCAN+rVV10 is usually too narrow, so it needn't be nearer the real one than the gap without."], "caution": "Some of these results are doubtful; see the notes after them.", "values": {"electron_frohlich_coupling": null, "electron_polaron_binding_meV": null, "electron_polaron_mass_m_e": null, "hole_frohlich_coupling": null, "hole_polaron_binding_meV": null, "hole_polaron_mass_m_e": null, "mean_longitudinal_polar_phonon_meV": null}, "structure": {"cell": {"a": 4.353, "c": 104.715}, "sites": [["Bi", "6c", 0, 0, 0.2368], ["Bi", "6c", 0, 0, 0.2984], ["Bi", "6c", 0, 0, 0.4692], ["Si", "3a", 0, 0, 0], ["Te", "6c", 0, 0, 0.0515], ["Te", "6c", 0, 0, 0.1162], ["Te", "6c", 0, 0, 0.181], ["Te", "6c", 0, 0, 0.3482], ["Te", "6c", 0, 0, 0.4133]], "relaxed_in": "r²SCAN+rVV10", "starting_structure": "a guess, made by putting other elements into another crystal's structure, and relaxing or resizing it with learned potentials"}, "ground_state": {"method": "r²SCAN+rVV10", "program": "dft", "energy_above_hull_meV_per_atom": 53, "magnetic_order": "none"}, "notes_on_the_results": {"notes": ["A vibration at Γ is imaginary, at 29i cm⁻¹, so the crystal would distort. That vibration's kinetic energy is 45% Bi, 34% Si and 22% Te. The model can't be solved with that vibration. ε∞, which doesn't depend on the vibrations, is 27.57.", "The remaining notes are on the crystal's structure and ground state.", "Spin–orbit coupling takes the ground state's density of states at the Fermi level from 0.00 to 0.02 per eV per atom."]}, "run_times": {"this_property": ["r²SCAN+rVV10 finite-difference Γ-point phonons with their ground state, 2 runs (17 atoms): 3.8 min (100 k-points) and 16 min (361 k-points) on 16 vCPUs.", "r²SCAN DFPT permittivity and Born charges with their ground state (17 atoms, 100 k-points, 675-point k-mesh for the density and further k-points of its own for the field's response): 6.1 min on 16 vCPUs (AMD EPYC).", "r²SCAN+rVV10 single point with band energies, 4 runs (17 atoms, 49 k-points): from 7 s (bands at 11 k-points) to 19 s (bands at 56 k-points) on 16 vCPUs (AMD EPYC), summing to 45 s.", "Together these used 7.1 vCPU-hours."]}}